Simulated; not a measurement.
{"formula": "Y2MoO3(SeO3)3", "space_group": "P-1", "property": "point defect", "of": {"defect": "interstitial Y"}, "method": {"name": "HSE06 supercell at one k-point, with the atoms held where r²SCAN left them after a search in PBEsol, and corrected for its size", "program": "VASP 6.6.1, with our DFT code for the band gap and the permittivities, and pydefect 0.10.1 for the correction"}, "notes": ["Charges from +3 to −1 were calculated, in a supercell of 108 atoms whose images lie 9.9 Å apart. There, at one mean-value k-point, away from Γ, VASP relaxed 14 defect structures with PBEsol, and then, with r²SCAN, the best at each charge that the defect held. A relaxation stops, often at its first step in the second functional, once it is predicted to gain under 4 meV more in the first or 8 meV in the second, and that gain is counted. One that runs out of steps may have up to 50 meV left. The size correction (after Kumagai and Oba) uses a static permittivity of 9.2 to 13.0 by axis.", "Each charge's spin was chosen at a k-point that splits degenerate levels, and in PBEsol unless another came close there, so a higher one may be the true one. Only its likeliest places were calculated, so a lower one may have been missed. Only the nearest neighbours are listed, so longer bonds may be left out.", "In such a compound of Mo, HSE06's gap may be too wide as well as too narrow, and the levels' depths err with it.", "The remaining notes are on the crystal's structure and ground state.", "In a wide-gap oxide of Ti, V, Nb, Ta, Mo or W, the gap in r²SCAN is typically 0 to 15% below the measured edge of absorption, by our tests."], "caution": "Some of these results are doubtful; see the notes after them.", "values": {"host_band_gap_eV": 4.18, "stable_charges": [3, 1, 0], "transition_levels": [{"charges": "+3/+1", "above_valence_band_eV": 2.04, "below_conduction_band_eV": 2.14}, {"charges": "+1/0", "above_valence_band_eV": 3.16, "below_conduction_band_eV": 1.03}]}, "structure": {"cell": {"a": 6.513, "b": 7.086, "c": 10.783, "alpha": 84.84, "beta": 73.19, "gamma": 86.46}, "sites": [["Y", "2i", 0.2027, 0.1825, 0.1686], ["Y", "2i", 0.2676, 0.3608, 0.4909], ["Mo", "2i", 0.2782, 0.1077, 0.7946], ["Se", "2i", 0.2026, 0.6604, 0.2167], ["Se", "2i", 0.2123, 0.8599, 0.5064], ["Se", "2i", 0.3424, 0.6368, 0.8578], ["O", "2i", 0.0402, 0.1916, 0.393], ["O", "2i", 0.0593, 0.8723, 0.1959], ["O", "2i", 0.0816, 0.6001, 0.3816], ["O", "2i", 0.1, 0.4996, 0.149], ["O", "2i", 0.1775, 0.8287, 0.8208], ["O", "2i", 0.2133, 0.1665, 0.9549], ["O", "2i", 0.2817, 0.0381, 0.5831], ["O", "2i", 0.3062, 0.3255, 0.7011], ["O", "2i", 0.3585, 0.662, 0.5403], ["O", "2i", 0.4269, 0.3453, 0.2706], ["O", "2i", 0.4499, 0.7282, 0.9617], ["O", "2i", 0.4533, 0.9752, 0.2323]], "relaxed_in": "r²SCAN", "starting_structure": "a measured one from the Crystallography Open Database"}, "ground_state": {"method": "r²SCAN", "program": "our DFT code", "energy_above_hull_meV_per_atom": 0, "magnetic_order": "none"}, "notes_on_the_results": {"notes": ["VASP then ran HSE06 on five of the defect's structures and on the perfect cell, with the atoms held. Those are the states that were stable in r²SCAN or might become so, and the hybrid hasn't tested any other charge. The valence-band top is the perfect cell's highest level, moved by r²SCAN's step from its k-point to the true top, and the gap of 4.2 eV is HSE06's by our DFT code.", "As the Fermi level rises through the gap, the defect's charge goes from +3 to +1, then 0. (+3/+1) lies 2.04 eV above the valence-band top and 2.14 eV below the conduction-band bottom. It takes more than one electron at once (negative U), and there the charge +2 lies 0.19 eV higher. (+1/0) lies 3.16 eV above the valence-band top and 1.03 eV below the conduction-band bottom. No negative state was found to be stable in the gap (though the crossing (0/−1) lies only 0.42 eV inside the conduction band).", "Counting from the valence-band top, the study from r²SCAN's energies, in the same gap, has (+3/+1) at 2.01 eV; (+1/0) at 3.28 eV.", "At a charge of +3, it has 7 O at 2.17 to 2.46 Å. At a charge of +1, it has 6 O at 2.10 to 2.52 Å, and one Se atom has moved 1.9 Å away from it. At a charge of 0, with one unpaired electron and 75% of the atoms' spin on one Mo, it has 6 O at 2.15 to 2.47 Å, and one Se atom has moved 0.9 Å away from it.", "At a charge of −1, HSE06 leaves a force of 1.5 eV/Å, net of any in the perfect cell, on an atom of a localised state that misses being stable by 0.42 eV, so that state might gain up to some tenths of an eV by relaxing."], "on_the_method": {"known_error": "This sort of defect wasn't checked systematically, but donors' levels deeper than 0.1 eV were 0.3 eV from measured ones on average, and anion vacancies' 0.5 eV."}}, "run_times": {"this_property": ["Our DFT code, r²SCAN single point (36 atoms, 24 k-points): 10 s on 16 vCPUs (AMD EPYC).", "Our DFT code, HSE06 single point with band energies (36 atoms, 12 k-points, bands at 3 k-points): 4.8 min on 16 vCPUs (AMD EPYC).", "Our DFT code, r²SCAN single point with band energies (36 atoms, 48 k-points, bands at 4 k-points): 17 s on 16 vCPUs (AMD EPYC).", "Our DFT code, r²SCAN DFPT Γ-point phonons, permittivity and Born charges with their ground state (36 atoms, 24 k-points, further k-points of its own for the field's response): 2.1 min on 16 vCPUs (AMD EPYC).", "pydefect, finite-size charge corrections, 19 runs: 2 to 4 s each on 4 vCPUs, summing to 58 s.", "Its runs, timed or not, include those on the perfect crystal, and the semilocal search for the defect's structures."]}}